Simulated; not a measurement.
{"formula": "ScCuGe", "space_group": "P-62m", "property": "orbital make-up of the electronic states", "method": {"name": "r²SCAN, with Löwdin's projections of the states", "program": "our DFT code", "known_error": "In our tests on 61 crystals, our DFT code and VASP agreed within 0.05 eV on a centre and 1 point on a share nine times in ten, but another choice of orbitals often changes a share by 10 to 60% of itself, and typically moves a centre by 0.1 eV, or by 0.3 for an early metal's d and 0.7 for a metal's p."}, "notes": ["Our DFT code projects the states on free atoms' orbitals, made orthogonal by Löwdin's method, and our own script averages over energy, so counts and shares are approximate.", "A shell's centre is the mean energy of the middle 80% of its filled states, over all its element's atoms, and its marks are the means around their 10% and 90% points. Its count includes its share of the bonds, so a formally empty shell has one too.", "Energies are from the Fermi level, and states are counted down to −12 eV, or −17 for Sc 3d, Ge 4s and Ge 4p. A shell may have gaps between its marks, so its centre is a mean and needn't be a level. Weight in a distant band can pull a mark far out, and the centre too.", "Densities of states are of both spins, and are converged to about 5%, except beside narrow peaks and in dips. Those at the Fermi level are averaged over about 0.1 eV, so beside a steep edge they take in its tail.", "The rest of the states lies in shells that aren't named, such as most elements' outer s, or in no orbital, as between the atoms. Most metals' empty p shells aren't projected on, so their neighbours' counts and shares take in part of that weight.", "The d shell of Sc is wide enough to take in part of the neighbours' states, so its weight in the filled states and at the Fermi level can be too high."], "values": {"filled_shells": {"Sc 3d": {"electrons_per_atom": 1.9, "centre_eV": -2.33, "lower_mark_eV": -6.6, "upper_mark_eV": -0.6}, "Cu 3d": {"electrons_per_atom": 9.7, "centre_eV": -3.46, "lower_mark_eV": -4.4, "upper_mark_eV": -2.3}, "Ge 4s": {"electrons_per_atom": 1.4, "centre_eV": -9.25, "lower_mark_eV": -10.4, "upper_mark_eV": -5.1}, "Ge 4p": {"electrons_per_atom": 3.5, "centre_eV": -3.1, "lower_mark_eV": -5.5, "upper_mark_eV": -1.0}}, "states_at_the_fermi_level_per_eV_per_atom": 0.15, "mean_states_per_eV_per_atom_in_ranges_from_the_fermi_level": {"−1.5 to 0 eV": 0.41, "−0.3 to 0 eV": 0.13, "0 to 0.3 eV": 0.16, "0 to 1.5 eV": 0.58}, "shares_at_the_fermi_level_percent": {"Sc 3d": 67, "Ge 4p": 17, "Cu 3d": 8, "Ge 4s": 1, "the rest": 7}, "states_at_the_fermi_level_per_eV_per_atom_of_its_element": {"Sc 3d": 0.3, "Cu 3d": 0.035, "Ge 4s": 0.003, "Ge 4p": 0.078}}, "structure": {"cell": {"a": 6.498, "c": 3.962}, "sites": [["Sc", "3f", 0.4279, 0, 0], ["Cu", "3g", 0.7573, 0, 0.5], ["Ge", "1a", 0, 0, 0], ["Ge", "2d", "1/3", "2/3", 0.5]], "relaxed_in": "r²SCAN", "starting_structure": "a calculated one from the Materials Project"}, "ground_state": {"method": "r²SCAN", "program": "our DFT code", "energy_above_hull_meV_per_atom": 0, "magnetic_order": "none"}, "notes_on_the_results": {"notes": ["Within 1.5 eV of the Fermi level the density of states, per eV and atom and averaged over about 0.1 eV, is highest (1.09) at +1.25 eV. It stays above half of that from +0.68 to +1.48 eV. Within 1.5 eV of the Fermi level it is lowest (0.13) at −0.15 eV."]}, "run_times": {"this_property": ["Our DFT code, r²SCAN single point with density of states (9 atoms, 441 k-points, 2,448-point k-mesh for the density of states): 34 s on 16 vCPUs (AMD EPYC)."]}}